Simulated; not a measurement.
{"formula": "Ti5PtZn4", "space_group": "P4/mmm", "property": "plasma frequency and Fermi velocity", "method": {"name": "r²SCAN", "program": "The DFT code and BoltzTraP2 26.3.1", "known_error": "In our tests on 28 metals, its plasma frequencies missed the measured ones by 13% in the median and were mostly too high, most of all in the magnets Fe and FeSn, at 1.7 and 2.6 times the measured."}, "notes": ["BoltzTraP2 interpolated the bands from 2145 irreducible k-points. The sums over the Fermi surface are at 300 K, without spin–orbit coupling, averaged over magnetic domains. The plasma frequency is Drude's, unscreened. All electrons are taken to have one mean free path λ, which isn't calculated. Correlations that make electrons heavier are left out.", "These are the figures of the magnetic order that is given, and can change much with that order.", "The remaining notes are on the crystal's structure and ground state.", "r²SCAN can give a metal moments that are too large, or that the real one lacks, and can choose the wrong order."], "caution": "The crystal's structure or ground state is in some doubt; see the notes after the results.", "values": {"plasma_frequency_eV": 2.33, "rms_fermi_velocity_1e5_m_per_s": 2.71, "resistivity_times_mean_free_path_1e-16_ohm_m2": 27.9, "lowest_plasma_frequency_eV": 1.8, "highest_plasma_frequency_eV": 2.56, "resistivity_times_mean_free_path_along_best_axis_1e-16_ohm_m2": 24.4, "resistivity_times_mean_free_path_along_worst_axis_1e-16_ohm_m2": 38.9}, "structure": {"cell": {"a": 3.197, "c": 15.066}, "sites": [["Ti", "1a", 0, 0, 0], ["Ti", "2g", 0, 0, 0.2004], ["Ti", "2g", 0, 0, 0.3993], ["Pt", "1d", 0.5, 0.5, 0.5], ["Zn", "2h", 0.5, 0.5, 0.1], ["Zn", "2h", 0.5, 0.5, 0.2985]], "relaxed_in": "r²SCAN", "starting_structure": "a calculated one from the Alexandria database"}, "ground_state": {"method": "r²SCAN", "program": "dft", "energy_above_hull_meV_per_atom": 88, "magnetic_order": "antiferromagnetic"}, "notes_on_the_results": {"notes": ["The plasma frequency is 2.56 eV in the ab plane and 1.80 along c, with a root mean square of 2.33. On their own k-mesh, these sums have 0.43 states per eV and atom at the Fermi level.", "The resistivity times λ is 24.4 × 10⁻¹⁶ Ω m² in the ab plane and 38.9 along c, with a harmonic mean of 27.9.", "The remaining notes are on the crystal's structure and ground state.", "In its magnetic order, a distortion strains the crystal by up to 2.0%, which is averaged out in the structure that is given."]}, "run_times": {"this_property": ["r²SCAN single point with band energies, 14 runs (20 atoms, 288 k-points, spin-polarised): from 70 s (bands at 64 k-points) to 3.4 min (bands at 320 k-points) on 16 vCPUs (Intel Xeon), summing to 30 min.", "BoltzTraP2, band interpolation and Boltzmann transport, 5 runs (20 atoms, 26 bands): from 3 s (64 irreducible k-points) to 23 s (2,145 irreducible k-points) on 4 vCPUs (AMD EPYC), summing to 38 s.", "Together these used 7.9 vCPU-hours."]}}